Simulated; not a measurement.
{"formula": "Y2CuAuO4", "space_group": "P-6m2", "property": "spin–orbit splittings at the band edges", "method": {"name": "r²SCAN with spin–orbit coupling", "program": "dft", "known_error": "In our tests on 11 semiconductors with no atom heavier than tellurium, r²SCAN's split-off energies were typically 5% under the measured ones (in Carrier and Wei, arXiv:cond-mat/0403409), while its gaps are usually too narrow, and its spin splittings have had only one test against measurement (Sakano et al., arXiv:1205.3005)."}, "notes": ["The bands, and so the gap, were made self-consistent with spin–orbit coupling, with no atom moved.", "The remaining notes are on the crystal's structure and ground state.", "r²SCAN binds monovalent Cu in oxides too weakly against divalent Cu and the metal, by about 0.1 eV for each Cu atom in our test against measurement. So it makes Cu₂O unstable against CuO and Cu, though the real one is stable.", "r²SCAN puts Cu's and Ag's filled d levels too high, so such a compound's gap is typically 0.8 to 1.5 eV too narrow, and can close."], "values": {"r²SCAN_gap_without_the_coupling_eV": 2.83, "r²SCAN_gap_with_the_coupling_eV": 2.76, "valence_top_at": "H", "conduction_bottom_at": "M", "valence_spin_splitting_meV": 12, "conduction_spin_splitting_meV": 0, "conduction_spin_splitting_coefficient_α_eV_Å": 0.07}, "structure": {"cell": {"a": 3.545, "c": 11.691}, "sites": [["Y", "2g", 0, 0, 0.2421], ["Cu", "1c", "1/3", "2/3", 0], ["Au", "1f", "2/3", "1/3", 0.5], ["O", "2h", "1/3", "2/3", 0.1546], ["O", "2i", "2/3", "1/3", 0.3272]], "relaxed_in": "r²SCAN", "starting_structure": "a calculated one from the Open Quantum Materials Database"}, "ground_state": {"method": "r²SCAN", "program": "dft", "energy_above_hull_meV_per_atom": 95, "magnetic_order": "none"}, "notes_on_the_results": {"notes": ["Without the coupling, neither edge is a threefold level that lies clear of the other bands, so no split-off energy is given.", "Spins at the valence edge: the band's two branches lie 12 meV apart, with their spins along [0 0 1]. The edge is a valley away from the k-points at which time reversal makes them meet, so it has no linear coefficient. Of such points the band comes nearest to the edge at M, 58 meV lower, near which its branches part by 2αk, with α of 0.07 eV Å along [0 0 1] and next to nothing across it.", "Spins at the conduction edge: the band's two branches lie within 1 meV of each other. Near M they part by 2αk, with a linear coefficient α of 0.07 eV Å along [0 0 1], under 0.05 along [0 1 0], and next to nothing at right angles to both. The spins turn the opposite way to k as k goes round the point, in Dresselhaus's pattern. Their component along any one axis makes up at most 79% of their squared length, with each direction of k weighted by its splitting squared. The points that are equivalent to it, or nearly, have other axes, and over them all the share is 40%. Rashba's pattern makes up 9% of the spins' squared length, with the same weights."]}, "run_times": {"this_property": ["r²SCAN+SOC single point with band energies (8 atoms, 98 k-points, with a search for the band edges over many further k-points): 13 s on 16 vCPUs (AMD EPYC)."]}}